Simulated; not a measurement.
{"series": "decomposition of an adsorbed fragment, as the crystal changes (reaction: PH* → P* + H*; face: (001)-2×1; cover of the other sites: none; site: neighbouring atoms of two dimers in one row, bridged)", "what_changes": "the crystal", "about": "These values are gathered from the members' own records, and the series may have further members that aren't given here. A pair of members is compared in the methods that have both. The methods disagree on it if two put it in opposite orders, each by more than any stated margin, and it's otherwise too close to tell if one is within that margin. Signs are counted likewise. A percentage is null where the mean size is within the margin. Agreement between methods doesn't show that they're right.", "quantities": [{"quantity": "the reaction energy, in eV", "methods_and_checks": ["Plane-wave PAW DFT on slabs in the DFT code, with no zero-point terms. A learned potential proposed the structures, r²SCAN+rVV10 converged them, and any other method is a single point on those. This sort of step missed our check against measurements. Against a barrier that we estimated from the measured lifetime of SiH₃ on Si(001) and an assumed prefactor, with zero-point terms added and the lowest of our mechanisms, r²SCAN+rVV10 was 0.34 eV too low (36% of its size). On the same structures the error was 0.34 eV (37%) in HSE06-D3(BJ), 0.53 eV (56%) in rev-vdW-DF2, 0.40 eV (43%) in RPBE. RPBE has no dispersion term, so can put a state that dispersion binds, as it does a large adsorbed molecule, far too high. The methods' agreement is therefore also counted without it."], "members": [{"member": "Ge, bridging neighbouring atoms of two dimers in one row (Ge and Ge)", "note": "Its own record lists a doubt.", "r²SCAN+rVV10": -0.26, "HSE06-D3(BJ)": -0.17, "rev-vdW-DF2": -0.09, "RPBE": -0.11}, {"member": "Si, bridging neighbouring atoms of two dimers in one row (Si and Si)", "note": "Its own record lists a doubt.", "r²SCAN+rVV10": -0.94, "HSE06-D3(BJ)": -0.82, "rev-vdW-DF2": -0.61, "RPBE": -0.58}], "agreement": {"margin": 0.03, "all methods but RPBE": {"on_each_member's_sign": {"agree": 2, "disagree": 0}, "on_each_pair's_order": {"agree": 1, "disagree": 0}}, "all methods": {"on_each_member's_sign": {"agree": 2, "disagree": 0}, "on_each_pair's_order": {"agree": 1, "disagree": 0}}, "HSE06-D3(BJ) against r²SCAN+rVV10": {"on_each_member's_sign": {"agree": 2, "disagree": 0}, "on_each_pair's_order": {"agree": 1, "disagree": 0}, "mean_difference": 0.105, "mean_absolute_difference_as_percent_of_the_mean_size": 17.5, "mean_absolute_difference_in_changes_between_members_as_percent_of_their_mean_size": 4.4}, "rev-vdW-DF2 against r²SCAN+rVV10": {"on_each_member's_sign": {"agree": 2, "disagree": 0}, "on_each_pair's_order": {"agree": 1, "disagree": 0}, "mean_difference": 0.25, "mean_absolute_difference_as_percent_of_the_mean_size": 41.7, "mean_absolute_difference_in_changes_between_members_as_percent_of_their_mean_size": 23.5}, "RPBE against r²SCAN+rVV10": {"on_each_member's_sign": {"agree": 2, "disagree": 0}, "on_each_pair's_order": {"agree": 1, "disagree": 0}, "mean_difference": 0.255, "mean_absolute_difference_as_percent_of_the_mean_size": 42.5, "mean_absolute_difference_in_changes_between_members_as_percent_of_their_mean_size": 30.9}}}]}